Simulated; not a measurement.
{"material": "BaNi2Si2", "space_group": "Cmcm (63)", "method": "Plane-wave PAW DFT in our DFT code, on a perfect, fully ordered crystal, which may really be disordered, or stable only at another pressure or temperature. The main method, r²SCAN, relaxed it at 0 K within its space group, and searched its primitive cell for a lower electronic or magnetic state. Its Fermi surface is in r²SCAN, PBEsol, LAK (the meta-GGA of Lebeda, Aschebrock and Kümmel), HSE06 and r²SCAN with spin–orbit coupling, all from that structure and any moments, with no further search. Spin–orbit coupling is left out unless it's named. The interpolated bands were cut into sheets at a row of energies, for a thermal mean at 295 K, and Chambers's formula was summed over the electrons' semiclassical orbits on them, without magnetic breakdown. Except in any section on phonons, the scattering isn't calculated. Every state is assumed to have either the same mean free path λ or the same relaxation time, whose size then cancels from the weak-field Hall coefficient. In r²SCAN with spin–orbit coupling the sheets are the program's coarser ones, since the run with the usual ones failed. The Hall tensors for assumed scattering in r²SCAN with spin–orbit coupling, at 295 K, and any bands' parts of them, come instead from further runs, in which our own code summed the weak-field limit of Chambers's formula over the sheets' triangles, with no orbits. Those sheets were cut at the usual accuracy, though in r²SCAN with spin–orbit coupling without the program's optional refinement.", "definitions": "The Hall tensor R is that of E = (R B) × J, and is negative for electrons. Its mean is a third of its trace. The Hall density is 1/|eR|, from that mean, and counts the carriers only for a single round pocket. ρλ is the resistivity times an equal path, and its mean is that of the mean conductivity. The Hall mobility is the size of the mean R over the mean resistivity, so in an anisotropic metal it mixes directions. It's left out where the anisotropy is extreme, or puts it above the mobility for every choice of axes. The ballistic conductance is per area of the named plane. x lies along a, y in the plane of a and b, and z at right angles to both.", "tests": "Our tests, as shares of a Hall tensor's largest component (or of 0.5e-10 m³/C, if that is more), for assumed scattering: in the main method, finer meshes and sheets moved about 4,000 metals' tensors at 0 K by a median 0.3%, about one in 100 by over 10%, and the worst by 56%. Our own sum over the triangles stands in for the orbits where the usual sheets failed, where ρλ differs over tenfold between directions, or where the tensors at 0 and 295 K lie very far apart. In PBEsol, VASP with BoltzTraP2 repeated 131 cells of up to 8 atoms within a median 2.5% for equal paths and 5% for equal times, though a tenth were over about 20% off, and the worst 73%. The finer settings moved the mean transverse magnetoresistance at 100 T nm by a median 0.3% of itself and up to 20%, where it's over 0.001%. HSE06's k-mesh is twice as coarse as the others', and neither it nor the phonons' meshes were tested.", "lab_check": "Our Hall coefficients missed their lab check, which was fixed beforehand for equal paths. In 15 nonmagnetic compounds at room temperature, two of them silicides and none an aluminide, the main method's differed from the measured ones by a median 59%, with one sign wrong, and 5 of 14 elements' signs were wrong too. For equal times the compounds' differed by 57%, with no sign wrong. With the phonons' own scattering they differed by 39%, with no sign wrong, in the 14 that gave a value. Most of the measurements are of films or were read off figures, and three doubtful ones were left out. Other studies of three of our worst misses, which we looked for only afterwards, differ from those used by up to tenfold and lie nearer to ours, so these figures may overstate our errors up to twofold.", "doubts": ["Some of these results are doubtful; see the notes after them."], "with_the_phonons'_scattering": "Its phonons weren't calculated, so its stability is unchecked too.", "Hall_coefficient_at_295_K_for_assumed_scattering_1e-10_m3_C": {"r²SCAN": {"equal_mean_free_paths": {"field along a": -0.582, "field along b": 4.74, "field along c": -6.39, "mean": -0.743}, "equal_relaxation_times": {"field along a": 0.577, "field along b": 6.74, "field along c": -4.34, "mean": 0.99}}, "PBEsol": {"equal_mean_free_paths": {"field along a": -0.759, "field along b": 4.36, "field along c": -6.04, "mean": -0.814}, "equal_relaxation_times": {"field along a": 0.217, "field along b": 6.08, "field along c": -4.36, "mean": 0.648}}, "LAK": {"equal_mean_free_paths": {"field along a": -0.293, "field along b": 5.41, "field along c": -7.02, "mean": -0.635}, "equal_relaxation_times": {"field along a": 0.859, "field along b": 7.67, "field along c": -4.51, "mean": 1.34}}, "HSE06": {"equal_mean_free_paths": {"field along a": 1.45, "field along b": 5.46, "field along c": -7.01, "mean": -0.035}, "equal_relaxation_times": {"field along a": 1.83, "field along b": 7.8, "field along c": -4.94, "mean": 1.56}}, "r²SCAN with spin–orbit coupling": {"equal_mean_free_paths": {"field along a": -0.101, "field along b": 5.42, "field along c": -6.24, "mean": -0.307}, "equal_relaxation_times": {"field along a": 1.21, "field along b": 7.87, "field along c": -4.0, "mean": 1.69}}}, "its_mean_for_equal_paths": {"sign": "It's within 0.05e-10 m³/C of zero in at least one method, so its sign is unsure.", "range_across_methods_1e-10_m3_C": 0.779, "as_percent_of_their_mean_size": 150.0, "equal_times_give_the_opposite_sign_in": ["r²SCAN", "PBEsol", "LAK", "r²SCAN with spin–orbit coupling"]}, "by_band_in_r²SCAN_for_equal_paths": {"about": "The bands near the Fermi level, upwards in energy, but for those with next to no part. Two that a screw axis sticks together on a face of the zone count as one.", "bands": [{"percent_of_the_conductivity": 51.5, "part_of_the_mean_Hall_coefficient_1e-10_m3_C": 4.41}, {"percent_of_the_conductivity": 41.8, "part_of_the_mean_Hall_coefficient_1e-10_m3_C": -2.03}, {"percent_of_the_conductivity": 6.7, "part_of_the_mean_Hall_coefficient_1e-10_m3_C": -3.12}]}, "magnetoresistance": {"about": "The rise of the resistivity in a field, in % and to no finer than 0.001, for equal paths. It depends only on the field times the path. A mean is over fields and currents along x, y and z. These values have no lab check.", "transverse_mean": {"r²SCAN": {"100 T nm": 1.1, "1000 T nm": 18.0}, "PBEsol": {"100 T nm": 1.1, "1000 T nm": 18.0}, "LAK": {"100 T nm": 1.1, "1000 T nm": 18.0}, "HSE06": {"100 T nm": 1.3, "1000 T nm": 19.0}, "r²SCAN with spin–orbit coupling": {"100 T nm": 1.0, "1000 T nm": 17.0}}, "longitudinal_mean": {"r²SCAN": {"100 T nm": 0.49, "1000 T nm": 6.7}, "PBEsol": {"100 T nm": 0.49, "1000 T nm": 6.9}, "LAK": {"100 T nm": 0.53, "1000 T nm": 6.6}, "HSE06": {"100 T nm": 0.57, "1000 T nm": 6.5}, "r²SCAN with spin–orbit coupling": {"100 T nm": 0.34, "1000 T nm": 5.2}}, "in_r²SCAN_at_100_T_nm": {"field along x": {"current along x": 0.45, "current along y": 0.84, "current along z": 1.4}, "field along y": {"current along x": 0.95, "current along y": 0.38, "current along z": 1.4}, "field along z": {"current along x": 0.84, "current along y": 1.1, "current along z": 0.63}}}, "Fermi_surface": {"r²SCAN": {"rho_lambda_1e-16_ohm_m2": {"along a": 26.8, "along b": 23.2, "along c": 23.1, "mean": 24.3}, "mean_speed_1e5_m_s": 5.05, "ballistic_conductance_1e15_S_m2": {"(001)": 0.286, "(100)": 0.275, "(010)": 0.295, "(110)": 0.288, "(101)": 0.298, "(011)": 0.322, "(111)": 0.313}}, "PBEsol": {"rho_lambda_1e-16_ohm_m2": {"along a": 26.4, "along b": 22.9, "along c": 22.5, "mean": 23.8}, "mean_speed_1e5_m_s": 4.86, "ballistic_conductance_1e15_S_m2": {"(001)": 0.295, "(100)": 0.28, "(010)": 0.3, "(110)": 0.293, "(101)": 0.304, "(011)": 0.328, "(111)": 0.319}}, "LAK": {"rho_lambda_1e-16_ohm_m2": {"along a": 28.0, "along b": 24.1, "along c": 23.8, "mean": 25.2}, "mean_speed_1e5_m_s": 4.95, "ballistic_conductance_1e15_S_m2": {"(001)": 0.276, "(100)": 0.263, "(010)": 0.284, "(110)": 0.276, "(101)": 0.286, "(011)": 0.311, "(111)": 0.302}}, "HSE06": {"rho_lambda_1e-16_ohm_m2": {"along a": 29.8, "along b": 24.2, "along c": 24.9, "mean": 26.1}, "mean_speed_1e5_m_s": 6.29, "ballistic_conductance_1e15_S_m2": {"(001)": 0.264, "(100)": 0.251, "(010)": 0.279, "(110)": 0.268, "(101)": 0.274, "(011)": 0.305, "(111)": 0.292}}, "r²SCAN with spin–orbit coupling": {"rho_lambda_1e-16_ohm_m2": {"along a": 26.9, "along b": 23.4, "along c": 24.0, "mean": 24.7}, "mean_speed_1e5_m_s": 5.0, "ballistic_conductance_1e15_S_m2": {"(001)": 0.274, "(100)": 0.271, "(010)": 0.291, "(110)": 0.285, "(101)": 0.293, "(011)": 0.318, "(111)": 0.309}}}, "at_0_K": {"Hall_coefficient_1e-10_m3_C": {"r²SCAN": {"equal_mean_free_paths": {"field along a": -1.07, "field along b": 4.14, "field along c": -6.58, "mean": -1.17}, "equal_relaxation_times": {"field along a": 0.44, "field along b": 6.54, "field along c": -4.41, "mean": 0.857}}}, "largest_change_of_a_component_with_finer_meshes_and_sheets_in_r²SCAN": {"equal_mean_free_paths": {"1e-10_m3_C": 0.004, "percent_of_the_largest_component": 0.1}, "equal_relaxation_times": {"1e-10_m3_C": 0.005, "percent_of_the_largest_component": 0.1}}}, "copper_calculated_likewise": {"Hall_coefficient_at_295_K_1e-10_m3_C": {"with_the_phonons'_scattering": {"r²SCAN": -0.399, "PBEsol": -0.389, "RPBE": -0.477}, "equal_mean_free_paths": {"r²SCAN": -0.357, "PBEsol": -0.358, "LAK": -0.35, "HSE06": -0.375}, "equal_relaxation_times": {"r²SCAN": -0.452, "PBEsol": -0.453, "LAK": -0.444, "HSE06": -0.472}}, "transverse_magnetoresistance_at_100_T_nm_percent": {"r²SCAN": 0.027, "PBEsol": 0.027, "LAK": 0.027, "HSE06": 0.028}}, "structure_in_r²SCAN": {"conventional_cell": {"lengths_A": [6.448, 5.3272, 11.485], "angles_deg": [90.0, 90.0, 90.0]}, "primitive_vectors_A": [[3.224, -2.6636, 0.0], [3.224, 2.6636, 0.0], [0.0, 0.0, 11.485]], "fractional_sites": [["Ba", 0.797, 0.203, 0.25], ["Ba", 0.203, 0.797, 0.75], ["Ni", 0.2039, 0.2039, 0.0], ["Ni", 0.7961, 0.7961, 0.5], ["Ni", 0.7961, 0.7961, 0.0], ["Ni", 0.2039, 0.2039, 0.5], ["Si", 0.6887, 0.3113, 0.5649], ["Si", 0.3113, 0.6887, 0.0649], ["Si", 0.6887, 0.3113, 0.9351], ["Si", 0.3113, 0.6887, 0.4351]]}, "notes_on_the_results": {"doubts": ["The mean Hall coefficient's sign depends on the scattering: r²SCAN's for equal paths is the opposite of that for equal times, and so may be wrong.", "In r²SCAN its bands' parts of the mean Hall coefficient for equal paths nearly cancel, so unequal scattering could change even its sign."]}, "run_times": ["r²SCAN relaxation of the crystal, with a search for lower electronic states, in our DFT code (10 atoms): 136 s on 32 vCPUs (AMD EPYC).", "r²SCAN Fermi sheets at 295 K, with their orbits in a magnetic field, in our DFT code (10 atoms): 184 s on 16 vCPUs (Intel Xeon).", "r²SCAN Fermi sheets at 0 K, with their orbits in a magnetic field, in our DFT code, 2 runs (10 atoms): 18 to 47 s each on 16 vCPUs (AMD EPYC).", "PBEsol Fermi sheets at 295 K, with their orbits in a magnetic field, in our DFT code (10 atoms): 139 s on 16 vCPUs (AMD EPYC 9755).", "LAK Fermi sheets at 295 K, with their orbits in a magnetic field, in our DFT code (10 atoms): 130 s on 16 vCPUs (Intel Xeon).", "HSE06 Fermi sheets at 295 K, with their orbits in a magnetic field, in our DFT code (10 atoms): 141 s on 16 vCPUs (AMD EPYC).", "r²SCAN with spin–orbit coupling Fermi sheets at 295 K, with their orbits in a magnetic field, in our DFT code, in which at least one calculation stopped for want of memory: 369 s on 16 vCPUs (Intel Xeon).", "r²SCAN with spin–orbit coupling Fermi sheets at 295 K, with their orbits in a magnetic field, in our DFT code (10 atoms): 156 s on 16 vCPUs (Intel Xeon).", "r²SCAN with spin–orbit coupling Fermi sheets at 295 K, for the sum over their triangles, in our DFT code (10 atoms): 174 s on 16 vCPUs (AMD EPYC)."]}